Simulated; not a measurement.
{"formula": "NH4FeBr3", "space_group": "P1", "property": "band gap and magnetic moments under pressure", "method": {"name": "r²SCAN+U+rVV10 (U = 2.5 eV on Fe), from cells of slightly less and more volume with the shape and atoms relaxed, at 0 K", "program": "dft", "known_error": "In our tests of r²SCAN on nine mostly stiff crystals without moments, the gap's dE/d ln V was on average 1.0 eV from the measured one and its dE/dP 7 meV per GPa, though a soft crystal's error per GPa can be many times that, and those tests say nothing of a magnet's slopes."}, "notes": ["Its molecules, chains or layers are only weakly bound to one another, so the modulus, and any slope per GPa, is rough.", "The remaining notes are on the crystal's structure and ground state.", "In our tests on five chlorides and bromides, the gap in r²SCAN with a U was up to 1.5 eV too narrow.", "r²SCAN+U+rVV10 can choose the wrong magnetic order, or give one to a crystal that really has none.", "With a U, an order of the d orbitals can distort a crystal far more than it really does."], "caution": "Some of these results are doubtful; see the notes after them.", "structure": {"cell": {"a": 6.373, "b": 7.269, "c": 7.359, "alpha": 60.9, "beta": 85.46, "gamma": 83.7}, "sites": [["N", "1a", 0, 0, 0], ["N", "1a", 0.4675, 0.6527, 0.7014], ["H", "1a", 0.0056, 0.1304, 0.8542], ["H", "1a", 0.1313, 0.9839, 0.0795], ["H", "1a", 0.3206, 0.6157, 0.7711], ["H", "1a", 0.4704, 0.6623, 0.5568], ["H", "1a", 0.4975, 0.796, 0.6871], ["H", "1a", 0.5767, 0.5361, 0.7935], ["H", "1a", 0.868, 0.0213, 0.0796], ["H", "1a", 0.9936, 0.8648, 0.9881], ["Fe", "1a", 0.2465, 0.326, 0.3556], ["Fe", "1a", 0.7477, 0.3227, 0.3572], ["Br", "1a", 0.0045, 0.5195, 0.0212], ["Br", "1a", 0.0393, 0.0006, 0.4798], ["Br", "1a", 0.4572, 0.6535, 0.226], ["Br", "1a", 0.4917, 0.1315, 0.684], ["Br", "1a", 0.5459, 0.185, 0.1629], ["Br", "1a", 0.9493, 0.4705, 0.5417]], "relaxed_in": "r²SCAN+U+rVV10 (U = 2.5 eV on Fe)", "starting_structure": "a calculated one from the Materials Project"}, "values": {"gap_slope_with_pressure_meV_per_GPa": -35.8, "gap_slope_with_log_volume_eV": 0.65, "least_direct_gap_slope_with_log_volume_eV": 0.65, "log_moment_slope_with_log_volume": 0.04, "hydrostatic_bulk_modulus_GPa": 18.1}, "ground_state": {"method": "r²SCAN+U+rVV10", "program": "dft", "energy_above_hull_meV_per_atom": 5, "band_gap_eV": 3.17, "magnetic_order": "antiferromagnetic"}, "notes_on_the_results": {"notes": ["With 2% less and more volume (steps of 0.02 in ln V), and the shape and atoms relaxed, in the same magnetic order, the pressure changes by +0.39 and −0.33 GPa, which is a bulk modulus of 18.1 GPa. Each 1% of volume changes a by 0.30%, b by 0.35% and c by 0.35%, and the angles too.", "The r²SCAN+U+rVV10 gap changes by −13 meV when squeezed and by +13 meV when stretched, so dE/d ln V is 0.65 eV and dE/dP is −35.8 meV per GPa.", "The gap stays direct, so the least direct gap has nearly the same slope.", "The integral of the spin density's size, which is 0.43 μB per atom, changes by −0.09% when squeezed and by +0.08% when stretched, so d ln m/d ln V is 0.04.", "A slope of under 1 eV in the volume is within the method's error, so even its sign is unsure.", "The remaining notes are on the crystal's structure and ground state.", "The crystal's relaxation began in space group P6_3 with 18 atoms in the primitive cell, and didn't keep that symmetry."]}, "run_times": {"this_property": ["r²SCAN+U+rVV10 relaxation in a fixed cell, 11 runs (36 atoms, 72 k-points, spin-polarised): from 2.4 min (2 steps) to 8.8 min (7 steps) on 16 vCPUs (AMD EPYC), summing to 51 min.", "r²SCAN+U+rVV10 single point with band energies, 3 runs (36 atoms, 72 k-points, bands at 36 k-points, spin-polarised): 72 s to 1.7 min each on 16 vCPUs (AMD EPYC), summing to 4.5 min.", "Together these used 15 vCPU-hours."]}}